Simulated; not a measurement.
{"material": "amorphous SiO₂/largely crystalline HfO₂ with an oxide layer of Ge, at 10.9×10¹⁴ cations/cm²", "family": "thinner and thicker dipole layers between amorphous silica and largely crystalline hafnia", "design": {"dopant": "Ge", "codopant": null, "share": 50, "cations": 12}, "added_cations_1e14_per_cm2": {"Ge": 10.88}, "method": "Learned potentials made this structure. NEP89 quenched the two films, and PET-MAD relaxed them, and then, with every mass set to 25 u, melted the middle of the stack at 5000 K, held it at 3200 K for 4.5 ps, cooled it to 1400 K in 9 ps and then to 100 K, and relaxed it. r²SCAN at 500 eV (PAW, Γ point, dipole correction) then relaxed it for up to 12 steps, towards 0.12 eV/Å. Atoms tagged 0 stayed where the potentials put them, and those tagged 2 moved as one body. The undoped stacks' and crystalline oxides' values were calculated beforehand in the DFT code, with the same PAW files. A threshold shift is the vacuum step of a blank, which is the same stack with a layer of HfO₂, less this stack's. The blank's layer has as many cations as this one. What HSE06 adds to the blank is taken from a blank with eight. No cell was tested for whether bonds still join the silica to the hafnia.", "check_against_measurements": "At this dose the method failed its check. With La, Al and Y, mean shifts from the blank were 0.37 V off, where predicting no shift gives 0.29, though the three came out in the measured order. From the stack with no layer, which wasn't the check's zero, they were 0.20 V off. The measured values were interpolated or scaled from other doses, and the other elements and quantities are unchecked at this one. No measured shift was compared for Ge.", "limits": "There is no silicon channel, gate metal or fixed charge, and the layer was put at the interface by hand. The potentials have no explicit long-range electrostatics. PET-MAD's energies favour large dipoles more than r²SCAN's do, so it probably exaggerates differences between layers. The slab's free faces can set its gap. The melt's height is fixed by an assumed volume for each oxide, which the added thickness mostly repeats.", "note": "This is one small glass. Its step scatters from glass to glass by 0.6 to 1.2 V, depending on the layer, so only the mean of many is a prediction. A state's shares are as the DFT code divides it among the atoms, and another division would give other shares.", "zero_of_the_shifts": "The blank only adds HfO₂ to HfO₂, which should shift nothing, yet its vacuum step lies 0.41 ± 0.05 V from that of the stack with no layer, for an unknown cause. So the zero of these shifts is unsure by about that much, and those from the blank were mostly more negative than the measured ones. This layer's mean shift is negative from the blank and positive from the stack with no layer, so the calculation doesn't show which way it moves a threshold.", "threshold_shift_of_all_cells_V": {"mean": -0.323, "standard_error": 0.074, "cells": 127, "mean_from_the_stack_with_no_layer": 0.088}, "r2SCAN": {"vacuum_step_hafnia_less_silica_eV": -1.411, "slab_gap_eV": 3.69, "highest_filled_state_shares": {"O": 0.95, "Si": 0.0, "Hf": 0.05, "Ge": 0.0}, "lowest_empty_state_shares": {"O": 0.59, "Si": 0.02, "Hf": 0.04, "Ge": 0.35}, "threshold_shift_V": -0.245, "largest_force_left_eV_per_angstrom": 0.101, "dopants": {"Ge": {"effective_coordination_number": 4.16, "oxygen_bond_angstrom": 1.775, "share_of_its_oxygens_on_Si": 0.16, "share_of_its_oxygens_on_Hf": 0.55}}, "Si_O_Si_bridges": 45, "oxygens_on_one_Si": 6, "O_O_bonds": 0}, "structure_from_the_learned_potentials": {"cell_angstrom": [10.5, 10.5, 30.0], "elements": "O O O O O O O O Si O Si O O O Si O Si O O Si O Si O O Si Si Si O O O Si O O O Si O Si O O O Si O O O O O O O O Si Si Si Si O Si O O O O Si O O Si O Si O Si O O O Si Si Hf O O Hf Hf O O O O Hf O O O O O Hf O Hf O O O O Hf O O Hf O Hf O Hf O O O O O O Hf O O O O Hf Hf Hf O Hf O O Hf O O O Hf O Hf O O O Hf Hf O O Hf O Hf O O O Hf O Hf O O O O O O O Ge O O Ge Ge O O Ge Ge O O Ge O Ge Ge O Ge Ge O O O O O O O Ge O O O Ge", "tags": "001010101101101100101000000111100101010101101000101000101111001110101011212122221212212111121121211212122211222212112122112122122122112111121211111111111111111111111111111111111111", "positions_angstrom": [[5.346, 7.885, 5.341], [6.791, 5.822, 5.742], [7.49, 0.113, 10.537], [0.037, 2.566, 6.557], [8.062, 6.214, 12.042], [3.437, 4.273, 7.976], [7.276, 3.641, 11.892], [1.665, 0.792, 5.588], [2.856, 9.539, 10.305], [9.426, 9.902, 9.073], [1.586, 2.216, 6.351], [7.276, 5.122, 9.754], [7.803, 1.053, 12.831], [2.336, 8.826, 7.087], [0.001, 0.291, 9.963], [1.731, 3.662, 9.579], [7.77, 0.373, 6.189], [4.191, 5.452, 5.717], [5.362, 1.863, 12.043], [1.474, 7.513, 7.563], [8.979, 3.581, 14.147], [8.383, 5.905, 6.011], [7.542, 0.557, 7.785], [5.347, 9.317, 7.537], [9.937, 8.491, 5.801], [5.214, 8.133, 8.652], [2.143, 9.734, 5.726], [4.244, 6.784, 14.085], [5.443, 5.636, 11.632], [3.915, 8.477, 9.549], [0.306, 3.409, 10.236], [5.153, 6.782, 7.736], [8.458, 3.424, 7.876], [2.659, 2.023, 12.127], [2.932, 2.97, 8.791], [3.884, 0.068, 10.953], [5.375, 6.476, 6.139], [10.006, 0.109, 11.509], [8.534, 5.994, 7.636], [1.558, 10.337, 9.626], [9.028, 3.075, 6.378], [3.729, 3.822, 18.979], [9.809, 4.578, 9.719], [8.937, 9.77, 5.89], [8.432, 8.815, 12.378], [9.098, 7.178, 5.264], [3.725, 9.862, 5.285], [1.899, 6.135, 6.784], [10.35, 1.913, 9.768], [8.52, 4.809, 8.746], [7.745, 9.971, 9.061], [2.922, 4.879, 6.545], [5.168, 9.394, 5.908], [10.449, 7.977, 7.255], [8.425, 10.375, 11.864], [0.84, 8.941, 5.022], [6.8, 8.56, 9.194], [0.644, 3.661, 11.807], [10.495, 7.129, 11.531], [1.949, 3.352, 12.74], [6.382, 10.398, 5.476], [2.355, 1.893, 7.737], [9.16, 7.334, 12.487], [4.015, 2.401, 9.831], [6.746, 2.327, 12.716], [8.192, 1.866, 5.681], [3.989, 1.636, 11.275], [2.261, 3.598, 5.753], [1.488, 7.229, 9.214], [8.988, 4.465, 5.526], [1.494, 7.234, 10.879], [7.005, 5.167, 11.368], [3.91, 2.333, 24.553], [6.815, 9.11, 19.071], [2.621, 4.086, 24.923], [4.155, 7.414, 18.37], [1.244, 4.085, 23.453], [0.122, 9.336, 23.157], [7.902, 5.828, 22.963], [7.896, 9.33, 22.962], [3.856, 8.689, 16.888], [3.906, 9.333, 24.554], [6.636, 4.874, 19.038], [5.375, 5.834, 23.155], [5.061, 7.583, 24.974], [9.188, 4.11, 21.159], [2.648, 9.334, 22.971], [7.25, 3.215, 17.872], [9.502, 7.556, 21.069], [7.93, 8.067, 17.625], [6.668, 4.26, 21.392], [7.866, 7.582, 24.915], [6.728, 0.425, 21.238], [4.128, 0.713, 18.044], [1.244, 7.586, 23.455], [4.343, 5.758, 16.818], [2.616, 0.584, 24.925], [2.714, 9.46, 20.87], [4.283, 8.936, 19.733], [3.912, 5.833, 24.551], [9.146, 0.658, 20.681], [6.495, 4.085, 23.448], [1.454, 0.607, 21.274], [10.307, 7.586, 24.978], [5.062, 4.084, 24.976], [2.618, 7.586, 24.927], [8.147, 9.547, 16.298], [10.48, 3.335, 16.466], [9.155, 9.333, 24.546], [2.652, 5.837, 22.97], [0.124, 2.336, 23.157], [5.371, 9.336, 23.158], [6.281, 7.369, 16.629], [9.157, 2.335, 24.547], [5.502, 0.295, 19.446], [0.155, 0.431, 19.308], [5.058, 0.585, 24.978], [2.721, 2.369, 20.846], [7.865, 0.586, 24.911], [10.305, 0.584, 24.975], [0.111, 7.47, 19.337], [1.027, 2.405, 19.504], [7.868, 4.087, 24.924], [6.872, 7.55, 21.315], [6.488, 0.585, 23.446], [7.899, 2.342, 22.963], [8.101, 9.187, 20.771], [0.127, 5.836, 23.162], [10.309, 4.083, 24.977], [1.785, 7.52, 21.282], [1.242, 0.585, 23.453], [9.156, 5.832, 24.549], [7.852, 4.517, 16.512], [0.56, 5.39, 19.454], [6.491, 7.585, 23.445], [1.42, 4.036, 21.324], [2.585, 5.716, 20.685], [5.572, 0.167, 15.64], [8.58, 6.644, 18.988], [2.65, 2.331, 22.971], [7.962, 5.926, 20.783], [5.372, 2.336, 23.158], [7.877, 2.295, 20.866], [4.515, 6.066, 20.044], [9.555, 7.084, 14.062], [2.692, 3.546, 16.369], [6.506, 5.533, 14.426], [5.494, 3.176, 16.872], [3.931, 0.765, 20.758], [2.088, 8.654, 11.399], [5.382, 6.416, 15.435], [2.666, 0.455, 15.567], [8.952, 2.867, 19.097], [10.465, 3.8, 19.961], [0.982, 10.465, 15.778], [1.225, 5.929, 15.475], [3.238, 4.313, 13.062], [7.435, 4.106, 14.877], [4.066, 4.008, 17.258], [9.353, 9.176, 19.041], [1.316, 9.299, 19.443], [1.269, 4.201, 15.654], [1.224, 3.232, 14.185], [0.12, 7.322, 15.446], [4.033, 10.395, 16.512], [1.008, 8.804, 15.213], [7.14, 0.432, 16.395], [9.659, 2.357, 15.232], [2.626, 6.213, 11.47], [9.899, 7.425, 17.044], [6.097, 2.483, 19.767], [3.963, 3.952, 21.328], [2.357, 6.908, 18.864], [10.406, 0.876, 14.7], [6.917, 1.033, 18.042], [3.963, 5.826, 12.578], [0.395, 0.405, 17.357], [6.392, 2.844, 14.214], [8.128, 1.901, 16.098], [5.28, 4.294, 20.121]]}, "structure_after_r2SCAN": {"cell_angstrom": [10.5, 10.5, 30.0], "elements": "O O O O O O O O Si O Si O O O Si O Si O O Si O Si O O Si Si Si O O O Si O O O Si O Si O O O Si O O O O O O O O Si Si Si Si O Si O O O O Si O O Si O Si O Si O O O Si Si Hf O O Hf Hf O O O O Hf O O O O O Hf O Hf O O O O Hf O O Hf O Hf O Hf O O O O O O Hf O O O O Hf Hf Hf O Hf O O Hf O O O Hf O Hf O O O Hf Hf O O Hf O Hf O O O Hf O Hf O O O O O O O Ge O O Ge Ge O O Ge Ge O O Ge O Ge Ge O Ge Ge O O O O O O O Ge O O O Ge", "tags": "001010101101101100101000000111100101010101101000101000101111001110101011212122221212212111121121211212122211222212112122112122122122112111121211111111111111111111111111111111111111", "positions_angstrom": [[5.346, 7.885, 5.341], [6.791, 5.822, 5.742], [7.494, 0.063, 10.512], [0.037, 2.566, 6.557], [7.936, 6.14, 11.914], [3.437, 4.273, 7.976], [7.228, 3.516, 11.806], [1.665, 0.792, 5.588], [2.811, 9.427, 10.248], [9.403, 9.832, 9.028], [1.586, 2.216, 6.351], [7.217, 5.035, 9.686], [7.782, 0.932, 12.797], [2.336, 8.826, 7.087], [-0.021, 0.222, 9.905], [1.716, 3.628, 9.581], [7.77, 0.373, 6.189], [4.191, 5.452, 5.717], [5.341, 1.689, 11.942], [1.474, 7.513, 7.563], [8.914, 3.265, 14.03], [8.383, 5.905, 6.011], [7.542, 0.557, 7.785], [5.347, 9.317, 7.537], [9.937, 8.491, 5.801], [5.214, 8.133, 8.652], [2.143, 9.734, 5.726], [4.177, 6.518, 13.971], [5.333, 5.428, 11.536], [3.875, 8.363, 9.511], [0.27, 3.333, 10.179], [5.153, 6.782, 7.736], [8.458, 3.424, 7.876], [2.607, 1.84, 11.975], [2.932, 2.97, 8.791], [3.883, -0.041, 10.805], [5.375, 6.476, 6.139], [9.995, 0.036, 11.452], [8.534, 5.994, 7.636], [1.521, 10.236, 9.578], [9.028, 3.075, 6.378], [3.606, 3.268, 18.739], [9.798, 4.548, 9.716], [8.937, 9.77, 5.89], [8.428, 8.714, 12.346], [9.098, 7.178, 5.264], [3.725, 9.862, 5.285], [1.899, 6.135, 6.784], [10.334, 1.842, 9.68], [8.52, 4.809, 8.746], [7.735, 9.94, 9.031], [2.922, 4.879, 6.545], [5.168, 9.394, 5.908], [10.449, 7.977, 7.255], [8.428, 10.27, 11.827], [0.84, 8.941, 5.022], [6.794, 8.534, 9.181], [0.556, 3.501, 11.763], [10.426, 7.043, 11.473], [1.866, 3.114, 12.648], [6.382, 10.398, 5.476], [2.355, 1.893, 7.737], [9.073, 7.192, 12.406], [4.032, 2.375, 9.789], [6.705, 2.183, 12.611], [8.192, 1.866, 5.681], [3.972, 1.511, 11.166], [2.261, 3.598, 5.753], [1.45, 7.206, 9.196], [8.988, 4.465, 5.526], [1.432, 7.16, 10.851], [6.914, 5.039, 11.287], [3.735, 1.712, 24.288], [6.679, 8.547, 18.857], [2.446, 3.465, 24.658], [4.03, 6.86, 18.121], [1.069, 3.464, 23.188], [-0.053, 8.715, 22.891], [7.727, 5.208, 22.697], [7.721, 8.709, 22.696], [3.662, 8.147, 16.641], [3.732, 8.712, 24.288], [6.476, 4.291, 18.814], [5.2, 5.213, 22.89], [4.886, 6.962, 24.709], [9.028, 3.523, 20.898], [2.473, 8.713, 22.705], [7.073, 2.637, 17.636], [9.336, 6.948, 20.808], [7.832, 7.566, 17.44], [6.495, 3.645, 21.142], [7.691, 6.961, 24.649], [6.555, -0.169, 20.99], [4.007, 0.137, 17.78], [1.068, 6.965, 23.189], [4.227, 5.211, 16.566], [2.44, -0.037, 24.659], [2.551, 8.853, 20.606], [4.14, 8.355, 19.491], [3.737, 5.212, 24.286], [8.984, 0.075, 20.454], [6.32, 3.464, 23.183], [1.28, -0.013, 21.003], [10.132, 6.965, 24.713], [4.888, 3.463, 24.71], [2.443, 6.965, 24.661], [8.023, 9.004, 16.036], [10.306, 2.874, 16.31], [8.98, 8.712, 24.28], [2.477, 5.216, 22.704], [-0.05, 1.715, 22.892], [5.196, 8.715, 22.893], [6.045, 6.938, 16.606], [8.982, 1.714, 24.281], [5.345, -0.289, 19.197], [-0.004, -0.168, 19.083], [4.883, -0.036, 24.712], [2.553, 1.773, 20.595], [7.69, -0.035, 24.645], [10.13, -0.036, 24.709], [-0.007, 6.874, 19.081], [0.855, 1.807, 19.26], [7.693, 3.466, 24.658], [6.704, 6.94, 21.046], [6.313, -0.036, 23.18], [7.724, 1.722, 22.697], [7.943, 8.582, 20.549], [-0.048, 5.216, 22.896], [10.134, 3.462, 24.711], [1.607, 6.914, 21.007], [1.067, -0.036, 23.187], [8.982, 5.212, 24.283], [7.709, 4.082, 16.423], [0.417, 4.791, 19.173], [6.316, 6.964, 23.179], [1.243, 3.44, 21.055], [2.429, 5.114, 20.411], [5.448, -0.397, 15.365], [8.423, 6.075, 18.72], [2.475, 1.71, 22.706], [7.794, 5.322, 20.507], [5.197, 1.715, 22.892], [7.718, 1.698, 20.612], [4.358, 5.486, 19.818], [9.407, 6.767, 13.954], [2.467, 3.058, 16.288], [6.551, 5.355, 14.311], [5.335, 2.593, 16.634], [3.749, 0.172, 20.48], [2.063, 8.563, 11.378], [5.268, 6.048, 15.293], [2.562, -0.003, 15.319], [8.788, 2.275, 18.842], [10.296, 3.209, 19.687], [0.876, 10.041, 15.545], [1.096, 5.484, 15.27], [3.112, 4.118, 12.98], [7.397, 3.87, 14.749], [3.94, 3.471, 17.018], [9.202, 8.611, 18.824], [1.173, 8.702, 19.166], [1.099, 3.762, 15.525], [1.155, 2.813, 14.058], [0.044, 6.913, 15.28], [3.902, 9.843, 16.241], [0.925, 8.377, 14.986], [7.011, -0.112, 16.125], [9.497, 1.921, 15.046], [2.526, 6.089, 11.409], [9.844, 6.962, 16.88], [5.941, 1.89, 19.506], [3.792, 3.34, 21.09], [2.228, 6.321, 18.601], [10.282, 0.465, 14.487], [6.774, 0.442, 17.783], [3.847, 5.612, 12.466], [0.262, -0.116, 17.13], [6.282, 2.684, 14.089], [7.969, 1.398, 15.859], [5.112, 3.706, 19.887]]}, "run_times": ["melt and quench of 2 cells with the learned potential PET-MAD, 64 runs (180 atoms): 3,212 to 9,440 s each on 4 vCPUs (AMD EPYC, Intel Xeon).", "r²SCAN relaxation, 128 runs (180 atoms): 86 to 940 s each on 16 vCPUs (AMD EPYC, Intel Xeon).", "HSE06 single point, 4 runs (180 atoms): 495 to 1,134 s each on 16 vCPUs (AMD EPYC)."]}